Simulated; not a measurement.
{"formula": "K2AgIn3Se6", "space_group": "C2/c", "property": "an insulator's band gap by Slater's half-occupation idea, a semilocal stand-in for GW", "method": {"name": "the DFT-1/2 method, starting from the crystal as relaxed in r²SCAN+rVV10", "program": "VASP 6.6.1; Quantum ESPRESSO 7.5 for the free atoms' tabulated potentials", "run_in": "PBEsol-1/2", "in_general": "Ferreira, Marques and Teles's method (2008) adds to PBEsol the change in an atom's potential on losing half an electron, cut off to give the widest gap. It is self-consistent, without spin–orbit coupling. Against Tran and Blaha's measured gaps (2017), ours average 0.3 eV too wide for 32 semiconductors (at worst 1.0), and too narrow for five wide-gap oxides (0.5), seven wide-gap halides (1.0), and copper(I) oxide and halides (0.9). Quantum ESPRESSO's atomic code gives that change in the potential, and VASP the levels. Our own scripts trim the change, add it to the PAW data, choose the shells and radii, and find the band edges.", "caveats": ["Its base functional and its rule for d shells were kept here partly because the alternatives overshot measured gaps further, and this crystal may have been among those compared."]}, "values": {"band_gap_in_PBEsol-1/2_in_eV": 2.33, "excess_of_the_least_direct_gap_over_the_band_gap_in_PBEsol-1/2_in_eV": 0}, "structure": {"cell": {"a": 11.674, "b": 11.668, "c": 21.268, "beta": 98.1}, "sites": [["K", "8f", 0.07, 0.1775, 0.0837], ["K", "8f", 0.1545, 0.4504, 0.4163], ["Ag", "4e", 0, 0.0628, 0.25], ["Ag", "4e", 0, 0.5667, 0.25], ["In", "8f", 0.0355, 0.1845, 0.8901], ["In", "8f", 0.2132, 0.4364, 0.6107], ["In", "8f", 0.247, 0.186, 0.75], ["Se", "8f", 0.046, 0.3345, 0.5375], ["Se", "8f", 0.0995, 0.4258, 0.1743], ["Se", "8f", 0.118, 0.0531, 0.6736], ["Se", "8f", 0.1396, 0.2018, 0.3262], ["Se", "8f", 0.1565, 0.0363, 0.9628], ["Se", "8f", 0.1563, 0.317, 0.8267]], "relaxed_in": "r²SCAN+rVV10", "starting_structure": "a calculated one from the Materials Project"}, "notes_on_the_results": {"notes": ["Band gap in PBEsol-1/2, by VASP, on the structure that r²SCAN+rVV10 gave: 2.33 eV, direct, at Γ.", "In plain PBEsol, the valence top's projection on the atoms' orbitals is 70% Se p and 23% Ag d. Ag 4d held at least a quarter of the top at a later stage, once another shell had been corrected. Half an electron was taken from each of Se 4p and Ag 4d.", "The radii were scanned on a coarser k-mesh, where plain PBEsol gives a gap of 1.07 eV. Each shell was scanned with the other kept shells corrected. With Se 4p's potential cut off at 1.74, 2.03 and 2.38 Å, the gap is 2.14, 2.33 and 2.18 eV, against 1.19 without it, so 2.05 Å was taken, at the peak of a curve through those. With Ag 4d's potential cut off at 2.12, 2.48 and 2.91 Å, the gap is 2.32, 2.33 and 2.32 eV, against 1.80 without it, so 2.47 Å was taken, at the peak of a curve through those.", "With the correction, the projection is 83% Se p and 11% Ag d at the valence top, and 39% In s, 25% Se p and 22% Se s at the conduction bottom.", "Band gap in r²SCAN+rVV10 itself, by our DFT code in the ground state: 1.58 eV, direct, at Γ."]}, "run_times": {"this_calculation": ["VASP, PBEsol-1/2 ground state and band-edge search, with the coarser runs that choose the correction (48 atoms, 9 k-points): 2.4 h on 60 vCPUs (Intel Xeon)."]}}